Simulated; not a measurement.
{"formula": "VB3", "space_group": "Amm2", "property": "orbital make-up of the electronic states", "method": {"name": "r²SCAN, with Löwdin's projections of the states", "program": "our DFT code", "known_error": "In our tests on 61 crystals, our DFT code and VASP agreed within 0.05 eV on a centre and 1 point on a share nine times in ten, but another choice of orbitals often changes a share by 10 to 60% of itself, and typically moves a centre by 0.1 eV, or by 0.3 for an early metal's d and 0.7 for a metal's p."}, "notes": ["Our DFT code projects the states on free atoms' orbitals, made orthogonal by Löwdin's method, and our own script averages over energy, so counts and shares are approximate.", "A shell's centre is the mean energy of the middle 80% of its filled states, over all its element's atoms, and its marks are the means around their 10% and 90% points. Its count includes its share of the bonds, so a formally empty shell has one too.", "Energies are from the Fermi level, and states are counted down to −17 eV. A shell may have gaps between its marks, so its centre is a mean and needn't be a level. Weight in a distant band can pull a mark far out, and the centre too.", "Densities of states are of both spins, and are converged to about 5%, except beside narrow peaks and in dips. Those at the Fermi level are averaged over about 0.1 eV, so beside a steep edge they take in its tail.", "The rest of the states lies in shells that aren't named, such as most elements' outer s, or in no orbital, as between the atoms. Most metals' empty p shells aren't projected on, so their neighbours' counts and shares take in part of that weight."], "caution": "The crystal's structure or ground state is in some doubt; see the notes after the results.", "values": {"filled_shells": {"V 3d": {"electrons_per_atom": 3.9, "centre_eV": -3.32, "lower_mark_eV": -7.9, "upper_mark_eV": -0.4}, "B 2p": {"electrons_per_atom": 2.5, "centre_eV": -6.33, "lower_mark_eV": -11.8, "upper_mark_eV": -2.7}}, "states_at_the_fermi_level_per_eV_per_atom": 0.3, "mean_states_per_eV_per_atom_in_ranges_from_the_fermi_level": {"−1.5 to 0 eV": 0.2, "−0.3 to 0 eV": 0.28, "0 to 0.3 eV": 0.33, "0 to 1.5 eV": 0.58}, "shares_at_the_fermi_level_percent": {"V 3d": 83, "B 2p": 15, "the rest": 2}, "states_at_the_fermi_level_per_eV_per_atom_of_its_element": {"V 3d": 0.99, "B 2p": 0.061}}, "structure": {"cell": {"a": 15.269, "b": 5.171, "c": 3.03}, "sites": [["V", "4c", 0.0981, 0, -0.0002], ["V", "4c", 0.2924, 0, 0], ["B", "4d", 0, 0.1669, 0.4998], ["B", "4e", 0.5, 0.1679, 0.252], ["B", "8f", 0.1966, 0.167, 0.5006], ["B", "8f", 0.3941, 0.1724, 0.5168]], "relaxed_in": "r²SCAN", "starting_structure": "a calculated one from the Open Quantum Materials Database"}, "ground_state": {"method": "r²SCAN", "program": "our DFT code", "energy_above_hull_meV_per_atom": 76, "magnetic_order": "none"}, "notes_on_the_results": {"notes": ["Within 1.5 eV of the Fermi level the density of states, per eV and atom and averaged over about 0.1 eV, is highest (1.02) at +1.25 eV. Within 1.5 eV of the Fermi level it is lowest (0.10) at −1.20 eV.", "The remaining notes are on the crystal's structure and ground state.", "Another structure of this formula, one from OQMD in space group C2/m, lies 41 meV per atom below the crystal."]}, "run_times": {"this_property": ["Our DFT code, r²SCAN single point with density of states (16 atoms, 588 k-points, 3,125-point k-mesh for the density of states): 39 s on 16 vCPUs (AMD EPYC)."]}}